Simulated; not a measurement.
{"property": "core-level binding energies and their shifts (XPS)", "surface": "bare Cu(111)", "species": "AlH3(NMe3) (trihydrido(trimethylamine)aluminium), after a reaction on the surface. It is split into C3H11AlN (bonded to the surface's Cu) and H (bonded to the surface's Cu). Within the adsorbate 1 Al–H bond opened.", "structure_from": "r²SCAN+rVV10 in our DFT code relaxed it, after a search with a learned potential. That search was for the whole adsorbate and met this product on the way, so other products may lie lower, and the barrier to it wasn't calculated. In that functional it lies at -1.98 eV from the clean slab and the free adsorbate.", "series": ["Core levels of the products of the adsorption of compounds of Al on bare Cu(111), changing the ligands", "Core levels of the products of the adsorption of AlH3(NMe3) on the close-packed faces of bare metals, changing the metal", "Core levels of the products of the adsorption of AlH3(NMe3) on the metals, nitrides and oxides that meet in selective deposition, changing the surface"], "slab": "The slab was cut from the bulk crystal, with 4 atomic layers. The lowest 2 are held at the bulk's places. Here its cell has 64 Cu, Al, 12 H, 3 C and N in all, on 0.88 nm², which makes 1.14 of the added species per nm².", "definition": "A binding energy is the energy that takes one electron out of that atom's core shell, with the other electrons relaxed and the nuclei held, as in the main line of an X-ray photoelectron spectrum (XPS). It counts from the Fermi level. For a shift from a gas, the clean face's work function is added. A shift is this line less the other, so that a positive one is a higher binding energy. Its initial-state part is the change in the depth of the shell's Kohn–Sham level without a hole, and its final-state part is the rest, which is negative where the hole is better screened. Satellites, multiplets and vibrations are left out.", "method": "Plane-wave PAW DFT in VASP 6.6.1, in r²SCAN, RPBE and PBEsol, all on that one structure, with a cutoff of 450 eV, real-space projectors, Gaussian smearing of 0.15 eV, a shifted 4×4 mesh, and the Coulomb kernel cut off across the vacuum. The PAW files are Cu, Al_GW, H, C and N_GW. Each energy is the difference of two self-consistent total energies, with and without the hole (ΔSCF). The hole is spherical and has no spin, and the rest of the core is frozen. The runs have no spin. The electron goes to the Fermi level. Our own classical correction, for a charge and its mirror image with the calculated dipole, takes out the repulsion of the hole's periodic images. Charges are Bader's, from critic2, and count the hole's own. They're only a rough guide to a shift, since a hole makes its atom's basin swell, and the border between two atoms of one element moves easily. So a species' gain of Bader electrons overstates what the hole draws from the slab, most of all where its atom is bonded to the surface. A bond here is a distance within about 0.4 Å of the sum of two covalent radii. For H that is 0.3 Å, so a line's fragment may be named without an H that bridges to the surface.", "scale": "The calculation gives only differences, so each functional is made to match one measured line of each element, which no shift depends on: Al 2p3/2 at 72.7 eV from the Fermi level in aluminium (as given by Preobrajenski et al., 2021); N 1s at 405.52 eV in NH3 gas (as given by Jana and Herbert, 2023); C 1s at 290.84 eV in CH4 gas (as given by Wang and Chong, 2025); Cu 2p3/2 at 932.7 eV from the Fermi level in copper (as given by the X-Ray Data Booklet).", "known_errors": "Our lab check was on faces of metals, clean and with atoms or small molecules. r²SCAN missed 19 measured shifts of the substrate's own top atoms by 0.07 eV on average, or 20% of their mean size (RPBE by 0.06 eV and PBEsol by 0.06 eV), and by 0.1 at most, and had the right sign in 15 of the 15 of 0.2 eV or more. It missed 34 binding energies by 0.20 eV on average, or 0.05% (RPBE by 0.26 eV and PBEsol by 0.27 eV), and by 0.7 at most. In a change of those from one species or surface to another it missed by 0.29 eV, or 23% of the changes' mean size. That met our own marks. It had no case like this one, with such a species on this sort of substrate, so these values' errors may be larger. The scale of Al is set in a metallic crystal, and carries over to other materials less well. On such scales r²SCAN's binding energies of gases were off from measurements by -0.1 to +0.1 eV for Sn, -1.2 to -0.3 eV for Ti, -1.1 to -0.3 eV for Cr, +0.3 to +0.4 eV for Fe and +0.2 to +0.9 eV for Co (at most 0.3%), and no other element was tested. A distance between such a line and another element's has that error too, and shifts between like compounds should be surer. On the molecules by which we chose the PAW files, r²SCAN's shifts differed on average from those of all-electron PySCF, whose whole core relaxes, by 0.15 eV for Al (6%; 6 molecules; 0.09 eV in the final-state part alone), 0.04 eV for N (1%; 8 molecules; 0.02 eV in the final-state part alone), 0.05 eV for C (1%; 10 molecules; 0.03 eV in the final-state part alone) and 0.09 eV for Cu (16%; 3 molecules; 0.10 eV in the final-state part alone). In tests on Al, Cu or Ru, a line moved by 0.02 eV on average and 0.07 at most with the holes twice as far apart, at the same coverage (6 holes, in PBEsol); by 0.01 eV on average and 0.02 at most with a finer k-mesh (6 holes, in PBEsol); by 0.04 eV on average and 0.14 at most with a cutoff of 600 eV and exact projectors (6 holes, in r²SCAN). At the top of a tall species the holes' distance moved one by 0.11 eV. No thicker slab of a metal was tested. No shift of a surface species from a free molecule was checked against measurements, and such a one also has the error of the face's vacuum level. The lines are for this coverage, and include the field of the species in the other cells. In three PBEsol tests outside metals, a quarter of the coverage moved a line by 0.14 to 0.37 eV, or 14 to 27% of the species' change to the vacuum level. A line also depends on its structure: bonds 0.02 Å shorter moved one molecule's Hf 4f by 0.22 eV.", "substrate": {"about": "Its own lines are of a hole in a supercell of 64 atoms of the bulk crystal, at the slab's calculated lattice. The scales' crystals have lattices of their own, so even a pure metal's line can differ a little from the one that sets its scale.", "binding_energy_eV": {"Cu 2p3/2": {"r²SCAN": 932.8, "RPBE": 932.81, "PBEsol": 932.81}}, "clean_face's_work_function_eV": {"r²SCAN": 4.85, "RPBE": 4.61, "PBEsol": 4.92}, "work_function_with_the_species_in_r²SCAN_eV": 3.01}, "lines": [{"line": "Al 2p3/2", "atom": "Al1", "which_is": "Al in C3H11AlN, bonded to 2 H and N, and to 3 Cu of the surface", "atoms_like_it_with_itself": 1, "bond_lengths_ang": {"H": [1.6, 1.77], "N": [2.07], "surface Cu": [2.44, 2.5, 2.53]}, "height_over_the_clean_face's_outermost_heavy_atom_ang": 2.1, "binding_energy_eV": {"r²SCAN": 72.98, "RPBE": 73.02, "PBEsol": 72.94}, "shifts": [{"from": "free AlH3(NMe3)'s Al bonded to 3 H and N", "eV": {"r²SCAN": -0.65, "RPBE": -0.82, "PBEsol": -0.56}, "initial-state_part_in_r²SCAN_eV": 2.47, "final-state_part_in_r²SCAN_eV": -3.12}], "in_r²SCAN": {"bader_charge_without_and_with_the_hole_e": [2.01, 1.29], "species'_gain_of_bader_electrons_with_the_hole": 1.36, "correction_for_the_hole's_images_already_included_eV": -0.01}}, {"line": "N 1s", "atom": "N2", "which_is": "N in C3H11AlN, bonded to 3 C and Al", "atoms_like_it_with_itself": 1, "bond_lengths_ang": {"C": [1.48, 1.48, 1.48], "Al": [2.07]}, "height_over_the_clean_face's_outermost_heavy_atom_ang": 3.6, "doubt": "With a hole in every cell the work function is under 2 eV, so the species probably draws too many electrons. In one such test, putting the holes twice as far apart cut those by 30%, and the line by 0.11 eV.", "binding_energy_eV": {"r²SCAN": 401.4, "RPBE": 401.46, "PBEsol": 401.45}, "shifts": [{"from": "free AlH3(NMe3)'s N bonded to 3 C and Al", "eV": {"r²SCAN": -0.31, "RPBE": -0.45, "PBEsol": -0.33}, "initial-state_part_in_r²SCAN_eV": 1.45, "final-state_part_in_r²SCAN_eV": -1.76}], "in_r²SCAN": {"bader_charge_without_and_with_the_hole_e": [-1.27, -1.2], "species'_gain_of_bader_electrons_with_the_hole": 0.6, "correction_for_the_hole's_images_already_included_eV": -0.18}}, {"line": "C 1s", "atom": "C3", "which_is": "C in C3H11AlN, bonded to 3 H and N", "atoms_like_it_with_itself": 3, "bond_lengths_ang": {"H": [1.09, 1.09, 1.09], "N": [1.48]}, "height_over_the_clean_face's_outermost_heavy_atom_ang": 3.9, "doubt": "With a hole in every cell the work function is under 2 eV, so the species probably draws too many electrons. In one such test, putting the holes twice as far apart cut those by 30%, and the line by 0.11 eV.", "binding_energy_eV": {"r²SCAN": 286.99, "RPBE": 286.94, "PBEsol": 286.84}, "shifts": [{"from": "free AlH3(NMe3)'s C bonded to 3 H and N", "eV": {"r²SCAN": -0.3, "RPBE": -0.51, "PBEsol": -0.35}, "initial-state_part_in_r²SCAN_eV": 1.27, "final-state_part_in_r²SCAN_eV": -1.57}], "in_r²SCAN": {"bader_charge_without_and_with_the_hole_e": [0.25, -0.82], "species'_gain_of_bader_electrons_with_the_hole": 0.6, "range_of_the_like_atoms'_initial-state_shifts_from_this_one_eV": [-0.22, 0.06], "correction_for_the_hole's_images_already_included_eV": -0.1}}, {"line": "Cu 2p3/2", "atom": "Cu4", "which_is": "surface Cu bonded to H and 9 Cu, and to Al of the species", "atoms_like_it_with_itself": 2, "bond_lengths_ang": {"H": [1.63], "Cu": "2.48 to 2.61", "species Al": [2.44]}, "height_over_the_clean_face's_outermost_heavy_atom_ang": 0.1, "binding_energy_eV": {"r²SCAN": 933.12, "RPBE": 933.12, "PBEsol": 933.14}, "shifts": [{"from": "the substrate's own line", "eV": {"r²SCAN": 0.31, "RPBE": 0.31, "PBEsol": 0.33}, "initial-state_part_in_r²SCAN_eV": 0.45, "final-state_part_in_r²SCAN_eV": -0.14}], "in_r²SCAN": {"bader_charge_without_and_with_the_hole_e": [-0.04, 0.5], "correction_for_the_hole's_images_already_included_eV": 0.0}}, {"line": "Cu 2p3/2", "atom": "Cu5", "which_is": "surface Cu bonded to H and 9 Cu", "atoms_like_it_with_itself": 2, "bond_lengths_ang": {"H": [1.78], "Cu": "2.48 to 2.59"}, "height_over_the_clean_face's_outermost_heavy_atom_ang": 0.0, "binding_energy_eV": {"r²SCAN": 932.73, "RPBE": 932.73, "PBEsol": 932.74}, "shifts": [{"from": "the substrate's own line", "eV": {"r²SCAN": -0.08, "RPBE": -0.08, "PBEsol": -0.07}, "initial-state_part_in_r²SCAN_eV": -0.17, "final-state_part_in_r²SCAN_eV": 0.09}], "in_r²SCAN": {"bader_charge_without_and_with_the_hole_e": [0.07, 0.56], "range_of_the_like_atoms'_initial-state_shifts_from_this_one_eV": [0.0, 0.14], "correction_for_the_hole's_images_already_included_eV": 0.0}}, {"line": "Cu 2p3/2", "atom": "Cu6", "which_is": "surface Cu bonded to 9 Cu, and to Al of the species", "atoms_like_it_with_itself": 1, "bond_lengths_ang": {"Cu": "2.48 to 2.59", "species Al": [2.53]}, "height_over_the_clean_face's_outermost_heavy_atom_ang": 0.0, "binding_energy_eV": {"r²SCAN": 932.82, "RPBE": 932.83, "PBEsol": 932.82}, "shifts": [{"from": "the substrate's own line", "eV": {"r²SCAN": 0.02, "RPBE": 0.02, "PBEsol": 0.01}, "initial-state_part_in_r²SCAN_eV": -0.01, "final-state_part_in_r²SCAN_eV": 0.03}], "in_r²SCAN": {"bader_charge_without_and_with_the_hole_e": [-0.17, 0.34], "correction_for_the_hole's_images_already_included_eV": 0.0}}], "agreement_of_the_functionals": {"shifts_whose_sign_they_agree_on": 4, "shifts_whose_sign_they_disagree_on": 0, "other_shifts_within_0.1_eV_of_zero_in_one_or_more": 2, "their_mean_span": "0.11 eV, or 39% of the shifts' mean size"}, "clean_face's_top_atoms'_binding_energies_in_r²SCAN_eV": ["Cu bonded to 9 Cu, 0.0 Å deep: 932.48", "Cu bonded to 12 Cu, 2.0 Å deep: 932.77"], "structure": {"about": "In Å, with z along the outward normal. The atoms with lines are numbered, and the rest of the species and the slab's nearest atoms follow.", "cell_ang": [[10.07, 0.0, 0.0], [-5.035, 8.721, 0.0], [0.0, 0.0, 22.0]], "atoms": ["Al1 0.00 0.00 0.00", "N2 0.39 1.31 1.56", "C3 1.83 1.20 1.89", "Cu4 -1.26 0.77 -1.94", "Cu5 0.09 2.98 -2.04", "Cu6 0.12 -1.42 -2.09", "H -1.59 0.70 -0.34", "H -0.05 -1.29 0.94", "C -0.41 0.81 2.71", "C 0.03 2.73 1.34", "H 2.09 0.15 2.04", "H 2.41 1.61 1.07", "H 2.04 1.76 2.81", "H -0.14 -0.22 2.93", "H -0.23 1.45 3.58", "H -1.47 0.85 2.45", "H 0.18 3.29 2.26", "H 0.65 3.15 0.55", "H -1.01 2.79 1.03", "H 1.41 2.21 -1.14", "Cu -1.16 3.67 -4.07", "Cu 1.36 -0.66 -4.09", "Cu 0.10 -2.86 -4.10", "Cu -1.17 -0.67 -4.07", "Cu -3.74 0.78 -2.05", "Cu 2.60 -1.40 -2.02", "Cu 1.34 -3.59 -2.05", "Cu 1.35 0.75 -1.96", "Cu 0.08 1.48 -4.06", "Cu 1.36 3.68 -4.10", "Cu -1.18 5.15 -2.05", "Cu 1.34 5.15 -2.06", "Cu -1.17 -3.58 -2.06", "Cu -2.45 -1.43 -2.06", "Cu -2.45 2.98 -2.06", "Cu -2.42 1.49 -4.06", "Cu 2.62 2.97 -2.04", "Cu -2.43 5.87 -4.08", "Cu 0.09 5.86 -4.08", "Cu -2.42 -2.86 -4.09", "Cu -3.68 -0.68 -4.08", "Cu -6.20 0.77 -2.05", "Cu 2.60 1.49 -4.09"]}, "run_times": ["the ground state of a slab in VASP, in PBEsol and then RPBE and then r²SCAN (81 atoms): 2,776 s on 16 vCPUs (AMD EPYC).", "a core hole of a slab in VASP, in PBEsol and then RPBE and then r²SCAN, 6 runs (81 atoms): 1,193 to 3,129 s each on 16 vCPUs (AMD EPYC, Intel Xeon)."]}